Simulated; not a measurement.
{"formula": "Tl2S", "space_group": "R3", "property": "relaxed structure and ground state", "method": {"name": "r²SCANh", "program": "dft", "in_general": "The crystal is relaxed with density functional theory in a plane-wave PAW code, using r²SCANh, a hybrid of r²SCAN with a tenth of exact exchange, with spin. DFT starts from a learned potential's guess (PET-MAD or PET-OMat) where that lies near the starting structure, and from the starting structure too where the guess goes far. A few collinear magnetic orders are tried wherever a moment survives, and the relaxation keeps the starting symmetry unless such an order lowers it. All this is at 0 K, for perfectly ordered crystals, without zero-point energy, spin–orbit coupling, a Hubbard U or long-range dispersion forces. Here r²SCAN relaxes each crystal first and searches its magnetic orders. r²SCANh then relaxes it again on a coarser k-mesh, and its energy is corrected to the usual mesh by the change that r²SCAN shows between the two. That leaves an error of about 2 meV per atom in an insulator, and up to 20 in a metal. Where both functionals give a crystal no moments and a gap of over 0.15 eV, and r²SCAN shows that the coarser mesh displaces its structure, that is corrected in the same way.", "caveats": ["Spin–orbit coupling, which is left out, may narrow this gap. In our tests on 202 insulators with thallium, pooled over methods from PBE and r²SCAN to hybrids and G₀W₀, it took 0.15 eV off the gap in the median, and up to 1.0."]}, "values": {"volume_Å3_per_atom": 30.74, "density_g_per_cm3": 7.94, "formation_energy_eV_per_atom": -0.446, "band_gap_eV": 1.48, "least_direct_gap_eV": 1.75, "magnetic_order": "none"}, "structure": {"cell": {"a": 12.301, "c": 18.998}, "sites": [["Tl", "9b", 0.0834, 0.8734, 0], ["Tl", "9b", 0.1003, 0.5686, 0.9879], ["Tl", "9b", 0.0986, 0.5684, 0.3193], ["Tl", "9b", 0.1984, 0.4318, 0.8422], ["Tl", "9b", 0.2102, 0.0842, 0.8288], ["Tl", "9b", 0.2119, 0.0857, 0.4964], ["S", "3a", 0, 0, 0.1011], ["S", "3a", 0, 0, 0.3973], ["S", "3a", 0, 0, 0.7276], ["S", "9b", 0.0013, 0.6641, 0.1036], ["S", "9b", 0.0023, 0.3371, 0.7256]], "relaxed_in": "r²SCANh", "starting_structure": "a measured one from the Crystallography Open Database", "before_relaxation": {"space_group": "R3", "cell": {"a": 12.15, "c": 18.19}, "sites": [["Tl", "9b", 0.0773, 0.8743, 0], ["Tl", "9b", 0.0935, 0.562, 0.9812], ["Tl", "9b", 0.0948, 0.5679, 0.3122], ["Tl", "9b", 0.1986, 0.426, 0.8494], ["Tl", "9b", 0.2045, 0.0791, 0.8298], ["Tl", "9b", 0.2066, 0.0821, 0.496], ["S", "3a", 0, 0, 0.1146], ["S", "3a", 0, 0, 0.3859], ["S", "3a", 0, 0, 0.7187], ["S", "9b", 0.0025, 0.663, 0.105], ["S", "9b", 0.0099, 0.3425, 0.7248]]}}, "measured": ["Measured at an unlisted temperature: a = 12.150 Å and c = 18.190 Å (Giester et al., Journal of Solid State Chemistry, 2002; COD 9012277). The relaxed volume is 7.0% larger. In the measured cell, the relaxed fractional coordinates put every atom within 0.27 Å of its measured place. One Tl atom's 2 nearest Tl in the measured crystal lie at a mean of 3.49 Å, and in the relaxed one the same atoms lie at a mean of 3.73 Å. Either the calculation or the measurement may be at fault, since published coordinates are often much less sure than the cell."], "notes_on_the_results": {"notes": ["Relaxed Tl₂S: space group R3, 27 atoms in the primitive cell, 30.74 Å³ per atom, 7.94 g/cm³", "Neighbours: Tl1 and Tl5 have 3 S at 2.85 to 2.99 Å and 1 Tl at 3.62 to 3.64 Å [TlS₃, with angles of 88, 91 and 92°]. Tl2 and Tl4 have 3 S at 2.88 to 3.05 Å and 5 Tl at 3.64 to 3.87 Å. Tl3 has 3 S (1 at 2.88, 1 at 2.89 and 1 at 3.08 Å) and 2 Tl at 3.62 and 3.65 Å [TlS₃, with angles of 89, 90 and 92°]. Tl6 has 3 S (1 at 2.86, 1 at 2.95 and 1 at 2.96 Å) [TlS₃ trigonal pyramid]. S1, S2, S3 and S5 have 6 Tl at 2.85 to 3.05 Å [STl₆ octahedron, angles 74 to 106°]. S4 has 6 Tl at 2.85 to 3.08 Å [STl₆ octahedron, angles 73 to 107°].", "The strongest bonds, judged by their lengths, form layers, and the shortest contact between those is Tl–Tl at 3.72 Å.", "DFT ends in this structure both from the starting structure and from a learned potential's guess. Those two relaxations were in r²SCAN, from whose result r²SCANh went on.", "Formation energy: −0.446 eV per atom, from hcp Tl (space group P6_3/mmc) and orthorhombic S₈ (space group Fddd).", "Magnetism: no moments.", "r²SCAN had relaxed the crystal to 30.59 Å³ per atom.", "Band gap (r²SCANh): 1.48 eV, indirect, from Γ to the zone-boundary point k = (0, 0.5, 1). The least direct gap is 1.75 eV, at a point near k = (0.07, 0.22, 0.4). Spin–orbit coupling, which is left out, may narrow this gap. In our tests on 202 insulators with thallium, pooled over methods from PBE and r²SCAN to hybrids and G₀W₀, it took 0.15 eV off the gap in the median, and up to 1.0. On this structure r²SCAN's gap is 1.09 eV, and its least direct gap is 1.35 eV. Here k is in the reciprocal axes of the conventional cell."]}, "run_times": {"this_calculation": ["The learned potential PET-MAD, first guess at the structure, which DFT may not use (27 atoms): 13 s on 4 vCPUs (AMD EPYC).", "r²SCAN single point, 3 runs (27 atoms): from 12 s to 13 s (both of those: 3×3×3 k-mesh, spin-polarised) on 16 vCPUs (AMD EPYC), summing to 37 s.", "r²SCAN single point (27 atoms, 9 k-points): 30 s on 4 vCPUs (AMD EPYC).", "r²SCAN relaxation, 5 runs (27 atoms): from 8 s (2×2×2 k-mesh, 6 steps) to 27 s (50 k-points, 6 steps) on 16 vCPUs (AMD EPYC), summing to 89 s.", "r²SCANh relaxation (27 atoms, 9 k-points, 7 steps): 1.7 min on 16 vCPUs (AMD EPYC).", "r²SCAN single point with band energies, 4 runs (27 atoms, 3×3×3 k-mesh): from 23 s (bands at 19 k-points) to 35 s (bands at 38 k-points) on 16 vCPUs, summing to 2.0 min.", "r²SCANh single point with band energies (27 atoms, 3×3×3 k-mesh, bands at 2 k-points): 64 s on 32 vCPUs (AMD EPYC).", "Together these used 2.2 vCPU-hours."]}}